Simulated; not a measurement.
{"formula": "Sr2Mg3InSn4", "space_group": "P-4m2", "property": "Bader charges", "method": {"name": "r²SCAN, with Bader's analysis of the density", "program": "our DFT code", "known_error": "In our tests on over 100 crystals, our DFT code's and VASP's mean charges of an element differed by 0.01 e in the median, and by about 0.3 e at most, in perchlorates, where our DFT code's match a calculation with all the electrons."}, "notes": ["Sites are numbered by element in the order of the structure's list, and are given only where an element's atoms differ by 0.05 e or more.", "A Bader charge is not an oxidation state: in a salt it's usually smaller, and in an alloy it also counts how the atoms share the space.", "Our own script averages the atoms' charges, and gives any maximum of the density on a bond between two like atoms of a non-metal or metalloid to those atoms.", "Electrons between the atoms, as in an electride, count as an atom's unless the density has a maximum there.", "The values leave out spin–orbit coupling."], "structure": {"cell": {"a": 4.906, "c": 11.874}, "sites": [["Sr", "2g", 0, 0.5, 0.2651], ["Mg", "1a", 0, 0, 0], ["Mg", "2g", 0, 0.5, 0.627], ["In", "1b", 0.5, 0.5, 0], ["Sn", "1c", 0.5, 0.5, 0.5], ["Sn", "1d", 0, 0, 0.5], ["Sn", "2g", 0, 0.5, 0.8602]], "relaxed_in": "r²SCAN", "starting_structure": "a calculated one from the Alexandria database"}, "values": {"mean_charges_e": {"Sr": 1.41, "Mg": 1.46, "In": -0.07, "Sn": -1.78}, "charges_of_unlike_sites_e": {"Sn1": -1.67, "Sn2": -1.67, "Sn3": -1.89}, "mean_basin_volumes_Å3": {"Sr": 22.8, "Mg": 8.1, "In": 29.9, "Sn": 46.5}}, "ground_state": {"method": "r²SCAN", "program": "our DFT code", "energy_above_hull_meV_per_atom": 46, "magnetic_order": "none"}, "run_times": {"this_property": ["Our DFT code, r²SCAN single point with Bader charges (10 atoms, 294 k-points): 30 s on 4 vCPUs (AMD EPYC)."]}}